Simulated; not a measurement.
{"formula": "AgBO2", "space_group": "I-42d", "property": "Pockels effect", "method": {"name": "r²SCAN perturbation theory for χ⁽²⁾, the Raman tensors, the Born charges and the vibrations at Γ, in a clamped cell at 0 K and at low optical frequency", "program": "The DFT code, with our own scripts for combining those by Veithen, Gonze and Ghosez's formula", "known_error": "In our tests on ten bulk crystals with gaps over 1.5 eV in r²SCAN, a main entry was typically 16% from the measured one and 0.6 to 1.3 times it, but three or four times off against films of AlN and GaN, and other entries were rougher."}, "notes": ["r is in Voigt's notation, with x, y and z along a, b and c. Symmetry gives the entries that aren't listed, and all change sign in the inverted crystal.", "Each largest value is over all polarisations of the light and directions of the field. The field's sense, which isn't given, is the one that makes r positive, and its parts' signs follow that.", "A field E changes the refractive index n by −n³rE/2.", "A direction in square brackets is a lattice vector's.", "The remaining notes are on the crystal's structure and ground state.", "r²SCAN puts Cu's and Ag's filled d levels too high, so such a compound's gap is typically 0.8 to 1.5 eV too narrow, and can close."], "caution": "The crystal's structure or ground state is in some doubt; see the notes after the results.", "values": {"largest_r_pm_per_V": 1.34, "largest_n3r_pm_per_V": 12.0, "largest_n3r_over_the_permittivity_along_the_field_pm_per_V": 0.95, "of_the_largest_r": {"light_polarised": "along [110]", "field": "along c", "electrons_part_pm_per_V": 0.23, "ions_part_pm_per_V": 1.11, "clamped_permittivity_along_the_field": 12.7, "vibrations_that_give_most": [{"frequency_cm-1": 158, "part_pm_per_V": 1.17, "kinetic_energy": "56% on O, 28% on Ag and 15% on B"}]}, "r_pm_per_V": {"r63": 1.34, "r41": 0.71}, "electrons_parts_pm_per_V": {"r63": 0.23, "r41": 0.23}, "ions_parts_pm_per_V": {"r63": 1.11, "r41": 0.48}, "refractive_indices_for_light_polarised": {"across c": 2.077, "along c": 2.075}}, "structure": {"cell": {"a": 4.671, "c": 6.761}, "sites": [["Ag", "4a", 0, 0, 0], ["B", "4b", 0, 0, 0.5], ["O", "8d", 0.4108, 0.25, 0.125]], "relaxed_in": "r²SCAN", "starting_structure": "a guess, made by putting other elements into a known structure and scaling its cell"}, "ground_state": {"method": "r²SCAN", "program": "dft", "energy_above_hull_meV_per_atom": 133, "magnetic_order": "none"}, "notes_on_the_results": {"notes": ["The electrons' response keeps r²SCAN's own gap, which is about 1.7 eV on its k-mesh, though a mesh can miss the band edges. The cell is clamped, as above its acoustic resonances, so the part that a piezoelectric strain adds is left out.", "The product n³r is largest for about the same light and field as r.", "The ratio of n³r to the clamped permittivity along the field is largest for about the same light and field as r.", "The remaining notes are on the crystal's structure and ground state.", "The crystal's relaxation moved far from the starting structure.", "Another structure of this formula, one from the Materials Project in space group Pbcn, lies 133 meV per atom below the crystal."]}, "run_times": {"this_property": ["r²SCAN DFPT Raman tensors and χ⁽²⁾ with their ground state (8 atoms, 5×5×5 k-mesh, further k-points of its own for the field's response): 45 s on 16 vCPUs (AMD EPYC).", "r²SCAN DFPT Γ-point phonons, permittivity and Born charges with their ground state (8 atoms, 200 k-points, further k-points of its own for the field's response): 23 s on 16 vCPUs (AMD EPYC).", "Together these used 18 vCPU-minutes."]}}